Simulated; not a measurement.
{"material": "amorphous SiO₂/largely crystalline HfO₂ with an oxide layer of 50% Nd and 50% Sc, at 3.6×10¹⁴ cations/cm²", "family": "thinner and thicker dipole layers between amorphous silica and largely crystalline hafnia", "design": {"dopant": "Sc", "codopant": "Nd", "share": 50, "cations": 4}, "added_cations_1e14_per_cm2": {"Nd": 1.81, "Sc": 1.81}, "method": "Learned potentials made this structure. NEP89 quenched the two films, and PET-MAD relaxed them, and then, with every mass set to 25 u, melted the middle of the stack at 5000 K, held it at 3200 K for 4.5 ps, cooled it to 1400 K in 9 ps and then to 100 K, and relaxed it. r²SCAN in our DFT code at 500 eV (PAW, Γ point, dipole correction) then relaxed it for up to 12 steps, towards 0.12 eV/Å. Atoms tagged 0 stayed where the potentials put them, and those tagged 2 moved as one body. The undoped stacks' and crystalline oxides' values were calculated beforehand in our DFT code, with the same PAW files. A threshold shift is the vacuum step of a blank, which is the same stack with a layer of HfO₂, less this stack's. The learned potential is poor for open 4f shells, so it melted La in place of Nd, and only the DFT relaxation tells the two apart. There Nd is trivalent, with its 4f electrons held in the core, so their levels are left out of the gap. The blank's layer has as many cations as this one. What HSE06 adds to the blank is taken from a blank with eight. No cell was tested for whether bonds still join the silica to the hafnia.", "check_against_measurements": "At this dose the method failed its check. With La, Al and Y, mean shifts from the blank were 0.165 V off, where predicting no shift gives 0.166, though the three came out in the measured order. From the stack with no layer, which wasn't the check's zero, they were 0.05 V off. The measured values were interpolated or scaled from other doses, and the other elements and quantities are unchecked at this one. No measured shift was compared for Nd. Measured with Sc alone, in other stacks: −0.05 V for a whole film of its oxide, with fixed charge taken out (Adachi et al., ECS Transactions 11(4), 157, 2007).", "limits": "There is no silicon channel, gate metal or fixed charge, and the layer was put at the interface by hand. The potentials have no explicit long-range electrostatics. PET-MAD's energies favour large dipoles more than r²SCAN's do, so it probably exaggerates differences between layers. The slab's free faces can set its gap. The melt's height is fixed by an assumed volume for each oxide, which the added thickness mostly repeats.", "note": "This is one small glass. Its step scatters from glass to glass by 0.6 to 1.2 V, depending on the layer, so only the mean of many is a prediction. A state's shares are as our DFT code divides it among the atoms, and another division would give other shares.", "caution": "Some of these results are doubtful; see the notes after them.", "zero_of_the_shifts": "The blank only adds HfO₂ to HfO₂, which should shift nothing, yet its vacuum step lies 0.21 ± 0.05 V from that of the stack with no layer, for an unknown cause. So the zero of these shifts is unsure by about that much, and those from the blank were mostly more negative than the measured ones.", "threshold_shift_of_all_cells_V": {"mean": -0.239, "standard_error": 0.07, "cells": 127, "mean_from_the_stack_with_no_layer": -0.028}, "r2SCAN": {"vacuum_step_hafnia_less_silica_eV": -2.131, "slab_gap_eV": 3.646, "highest_filled_state_shares": {"O": 0.95, "Si": 0.02, "Hf": 0.0, "Nd": 0.01, "Sc": 0.02}, "lowest_empty_state_shares": {"O": 0.39, "Si": 0.0, "Hf": 0.6, "Nd": 0.0, "Sc": 0.0}, "threshold_shift_V": 0.463, "largest_force_left_eV_per_angstrom": 0.207, "dopants": {"Nd": {"effective_coordination_number": 4.18, "oxygen_bond_angstrom": 2.299, "share_of_its_oxygens_on_Si": 0.25, "share_of_its_oxygens_on_Hf": 0.62}, "Sc": {"effective_coordination_number": 4.56, "oxygen_bond_angstrom": 2.064, "share_of_its_oxygens_on_Si": 0.44, "share_of_its_oxygens_on_Hf": 0.56}}, "Si_O_Si_bridges": 44, "oxygens_on_one_Si": 8, "O_O_bonds": 0}, "structure_from_the_learned_potentials": {"cell_angstrom": [10.5, 10.5, 28.0], "elements": "O O O Si O O Si O O Si Si Si O O Si Si O Si O Si O Si Si Si O O Si O Si O O O Si Si O O Si O O Si O O Si O O O O O O O O O O Si O Si Si O O Si O O O O O O O O Si O O O O O O O Hf Hf Hf Hf Hf Hf O Hf O Hf O O O O Hf O Hf O O O Hf O O Hf O O O O O O Hf Hf O O O O Hf Hf O O O O O O O O O O Hf O O O O O Hf Hf Hf Hf O Hf O Hf O O O O O Hf Nd O O Nd O Sc Sc O O O", "tags": "1001000010000011101111011111001000101000010000101111001100011000011101012112222121111112122211222211221111112121212121112122212122112222121212211111111111", "positions_angstrom": [[2.725, 8.082, 14.697], [1.394, 6.51, 7.609], [8.62, 4.161, 5.351], [10.498, 6.192, 11.1], [8.257, 10.079, 8.891], [5.277, 7.773, 5.823], [3.845, 8.242, 6.391], [9.301, 0.424, 6.79], [5.033, 8.222, 10.436], [4.896, 7.31, 9.102], [1.675, 0.043, 8.977], [8.517, 4.153, 8.479], [9.757, 8.275, 7.523], [2.667, 0.768, 7.94], [8.372, 10.148, 10.543], [7.118, 2.424, 11.214], [3.34, 5.564, 15.008], [6.628, 7.547, 6.677], [4.392, 5.952, 9.877], [3.229, 0.247, 11.744], [4.074, 2.208, 10.103], [9.959, 10.151, 12.962], [4.367, 3.67, 6.394], [5.703, 9.054, 11.664], [8.037, 1.135, 11.112], [1.046, 6.883, 12.086], [7.823, 5.193, 11.299], [0.505, 9.328, 13.946], [2.022, 5.938, 6.226], [6.277, 7.185, 8.244], [9.767, 9.779, 11.33], [3.202, 4.806, 6.26], [3.911, 0.792, 6.929], [8.727, 9.536, 7.44], [6.527, 2.671, 9.708], [3.847, 7.892, 7.995], [2.094, 9.529, 14.301], [3.892, 2.138, 5.971], [4.679, 3.568, 7.983], [0.535, 7.675, 8.329], [0.061, 2.708, 6.52], [5.788, 2.403, 12.161], [7.195, 4.681, 6.022], [7.486, 8.92, 6.609], [1.434, 8.998, 8.573], [0.747, 5.16, 5.509], [4.729, 4.306, 17.001], [3.81, 9.864, 6.148], [10.471, 7.04, 9.705], [7.214, 9.216, 11.146], [5.812, 8.517, 13.223], [3.12, 1.807, 12.352], [7.202, 4.192, 7.56], [10.064, 4.243, 6.171], [8.954, 6.216, 11.817], [4.641, 5.689, 11.487], [5.148, 2.332, 8.912], [7.341, 6.294, 5.96], [0.371, 0.977, 8.776], [4.286, 2.701, 11.635], [2.274, 0.133, 10.46], [2.702, 7.331, 5.637], [9.688, 4.899, 7.622], [8.979, 2.593, 8.596], [5.714, 4.137, 5.544], [0.33, 4.606, 10.949], [3.911, 4.244, 11.797], [8.109, 5.053, 9.725], [9.943, 1.676, 7.644], [3.982, 6.588, 12.644], [5.21, 1.019, 7.925], [4.812, 10.425, 11.57], [9.886, 0.778, 22.649], [1.082, 9.369, 17.073], [10.305, 1.214, 13.096], [1.136, 3.171, 20.633], [2.889, 4.588, 21.114], [1.136, 1.925, 22.221], [8.142, 7.17, 22.224], [7.276, 8.81, 14.766], [6.388, 4.589, 21.113], [7.974, 3.1, 18.46], [7.884, 4.373, 16.844], [8.196, 8.165, 18.578], [0.517, 4.961, 14.204], [2.807, 0.286, 17.29], [6.53, 7.042, 18.446], [8.148, 8.419, 20.641], [6.396, 4.408, 18.972], [1.138, 5.698, 20.834], [9.889, 9.834, 21.127], [1.14, 8.42, 20.64], [1.281, 3.019, 18.523], [9.722, 9.697, 18.974], [9.892, 8.466, 22.603], [2.888, 8.468, 22.597], [8.137, 1.923, 22.219], [2.886, 3.221, 22.589], [2.455, 0.227, 15.293], [6.262, 5.599, 17.067], [9.887, 3.219, 22.594], [4.637, 0.45, 20.83], [8.44, 8.961, 16.675], [0.757, 1.405, 17.424], [6.454, 9.572, 18.914], [4.524, 9.56, 17.124], [4.589, 8.158, 18.506], [2.96, 5.535, 17.056], [4.639, 5.702, 20.826], [2.936, 6.944, 18.714], [6.385, 3.22, 22.585], [2.922, 4.324, 18.956], [2.886, 9.836, 21.123], [6.163, 0.398, 17.31], [2.892, 6.026, 22.642], [6.322, 1.887, 18.76], [8.14, 0.446, 20.834], [9.88, 3.876, 18.817], [4.542, 1.542, 16.975], [8.328, 1.354, 17.347], [2.887, 0.78, 22.645], [6.66, 6.857, 15.369], [1.135, 0.448, 20.836], [4.635, 3.176, 20.63], [6.387, 9.837, 21.122], [2.887, 1.766, 18.77], [6.389, 6.026, 22.641], [6.475, 10.387, 15.432], [8.143, 3.171, 20.632], [8.14, 5.699, 20.83], [9.861, 0.006, 17.188], [4.593, 2.945, 18.509], [4.636, 1.926, 22.215], [4.64, 7.172, 22.22], [9.888, 6.024, 22.646], [9.889, 4.586, 21.118], [2.703, 9.75, 12.826], [1.139, 7.171, 22.225], [6.288, 5.604, 11.664], [6.39, 8.468, 22.594], [2.843, 9.489, 18.988], [4.638, 8.424, 20.638], [6.385, 0.779, 22.643], [1.184, 7.946, 18.458], [10.101, 5.292, 16.34], [1.299, 6.699, 16.795], [8.582, 9.65, 13.65], [0.644, 3.233, 12.652], [1.466, 4.063, 16.844], [4.566, 7.099, 14.609], [1.925, 6.384, 13.728], [8.036, 3.635, 11.824], [9.796, 7.013, 18.473], [4.566, 6.9, 16.822]]}, "structure_after_r2SCAN": {"cell_angstrom": [10.5, 10.5, 28.0], "elements": "O O O Si O O Si O O Si Si Si O O Si Si O Si O Si O Si Si Si O O Si O Si O O O Si Si O O Si O O Si O O Si O O O O O O O O O O Si O Si Si O O Si O O O O O O O O Si O O O O O O O Hf Hf Hf Hf Hf Hf O Hf O Hf O O O O Hf O Hf O O O Hf O O Hf O O O O O O Hf Hf O O O O Hf Hf O O O O O O O O O O Hf O O O O O Hf Hf Hf Hf O Hf O Hf O O O O O Hf Nd O O Nd O Sc Sc O O O", "tags": "1001000010000011101111011111001000101000010000101111001100011000011101012112222121111112122211222211221111112121212121112122212122112222121212211111111111", "positions_angstrom": [[2.483, 8.155, 14.697], [1.394, 6.51, 7.609], [8.62, 4.161, 5.351], [10.476, 6.194, 11.138], [8.257, 10.079, 8.891], [5.277, 7.773, 5.823], [3.845, 8.242, 6.391], [9.301, 0.424, 6.79], [4.906, 8.289, 10.361], [4.896, 7.31, 9.102], [1.675, 0.043, 8.977], [8.517, 4.153, 8.479], [9.757, 8.275, 7.523], [2.667, 0.768, 7.94], [8.281, 10.142, 10.523], [7.07, 2.437, 11.231], [2.667, 5.562, 14.708], [6.628, 7.547, 6.677], [4.441, 5.918, 9.805], [3.206, 0.292, 11.71], [4.056, 2.214, 10.092], [9.81, 10.219, 12.931], [4.367, 3.67, 6.394], [5.601, 9.103, 11.552], [7.906, 1.095, 11.137], [0.937, 6.862, 12.225], [7.829, 5.176, 11.288], [0.393, 9.216, 13.688], [2.022, 5.938, 6.226], [6.277, 7.185, 8.244], [9.644, 9.784, 11.341], [3.202, 4.806, 6.26], [3.911, 0.792, 6.929], [8.727, 9.536, 7.44], [6.511, 2.697, 9.716], [3.847, 7.892, 7.995], [1.928, 9.56, 14.13], [3.892, 2.138, 5.971], [4.679, 3.568, 7.983], [0.535, 7.675, 8.329], [0.061, 2.708, 6.52], [5.747, 2.434, 12.18], [7.195, 4.681, 6.022], [7.486, 8.92, 6.609], [1.434, 8.998, 8.573], [0.747, 5.16, 5.509], [4.183, 4.178, 16.671], [3.81, 9.864, 6.148], [10.523, 7.036, 9.735], [7.134, 9.171, 11.086], [5.627, 8.543, 13.079], [3.079, 1.829, 12.348], [7.202, 4.192, 7.56], [10.064, 4.243, 6.171], [8.905, 6.257, 11.791], [4.658, 5.647, 11.402], [5.148, 2.332, 8.912], [7.341, 6.294, 5.96], [0.371, 0.977, 8.776], [4.251, 2.713, 11.623], [2.212, 0.147, 10.474], [2.702, 7.331, 5.637], [9.688, 4.899, 7.622], [8.979, 2.593, 8.596], [5.714, 4.137, 5.544], [0.295, 4.603, 11.02], [3.891, 4.249, 11.762], [8.133, 5.049, 9.722], [9.943, 1.676, 7.644], [4.027, 6.633, 12.458], [5.21, 1.019, 7.925], [4.787, 10.512, 11.462], [9.348, 0.588, 22.359], [0.582, 9.257, 16.751], [10.246, 1.252, 13.096], [0.598, 2.982, 20.344], [2.351, 4.399, 20.825], [0.598, 1.736, 21.931], [7.604, 6.981, 21.934], [7.001, 8.73, 14.558], [5.85, 4.4, 20.824], [7.432, 2.919, 18.19], [7.344, 4.188, 16.581], [7.683, 7.976, 18.31], [-0.182, 4.971, 14.19], [2.295, 0.175, 17.075], [6.022, 6.858, 18.196], [7.61, 8.23, 20.352], [5.833, 4.231, 18.68], [0.6, 5.509, 20.544], [9.351, 9.645, 20.837], [0.602, 8.231, 20.351], [0.761, 2.858, 18.256], [9.247, 9.494, 18.68], [9.354, 8.277, 22.314], [2.35, 8.279, 22.307], [7.6, 1.734, 21.929], [2.348, 3.032, 22.3], [2.054, 0.316, 15.101], [5.749, 5.457, 16.77], [9.349, 3.03, 22.305], [4.099, 0.261, 20.541], [8.018, 8.75, 16.454], [0.223, 1.255, 17.195], [5.949, 9.384, 18.638], [4.009, 9.435, 16.901], [4.065, 7.985, 18.218], [2.428, 5.4, 16.751], [4.101, 5.513, 20.536], [2.355, 6.798, 18.376], [5.847, 3.03, 22.295], [2.404, 4.176, 18.679], [2.348, 9.647, 20.834], [5.636, 0.252, 17.076], [2.354, 5.836, 22.353], [5.79, 1.726, 18.524], [7.602, 0.257, 20.545], [9.348, 3.722, 18.527], [4.044, 1.418, 16.728], [7.815, 1.174, 17.137], [2.349, 0.591, 22.356], [6.244, 6.779, 15.188], [0.597, 0.259, 20.546], [4.097, 2.987, 20.341], [5.849, 9.648, 20.833], [2.378, 1.629, 18.526], [5.851, 5.837, 22.352], [6.084, 10.228, 15.247], [7.605, 2.982, 20.343], [7.602, 5.51, 20.541], [9.343, -0.146, 16.881], [4.08, 2.828, 18.211], [4.098, 1.737, 21.925], [4.103, 6.983, 21.931], [9.35, 5.835, 22.357], [9.351, 4.397, 20.829], [2.78, 9.736, 12.791], [0.601, 6.982, 21.936], [6.288, 5.55, 11.617], [5.852, 8.279, 22.305], [2.288, 9.31, 18.715], [4.101, 8.235, 20.349], [5.847, 0.59, 22.354], [0.636, 7.836, 18.141], [9.509, 5.076, 16.288], [0.741, 6.622, 16.395], [8.477, 9.769, 13.774], [0.589, 3.343, 12.794], [0.954, 3.919, 16.594], [4.142, 7.054, 14.329], [1.071, 6.64, 14.126], [8.032, 3.62, 11.82], [9.28, 6.802, 18.18], [4.07, 6.731, 16.575]]}, "notes_on_the_results": {"known_limit": "Where our DFT code holds a lanthanide's 4f shell in the core, it uses pslibrary's PAW files with an added f projector. That projector was set by agreement with VASP, so a repeat in VASP isn't wholly independent. "}, "run_times": ["melt and quench of 2 cells with the learned potential PET-MAD, 64 runs (154 atoms): 2,997 to 4,966 s each on 4 vCPUs (AMD EPYC, Intel Xeon).", "r²SCAN relaxation in our DFT code, 128 runs (154 atoms): 98 to 805 s each on 16 vCPUs (AMD EPYC, Intel Xeon).", "HSE06 single point in our DFT code, 4 runs (154 atoms): 372 to 585 s each on 16 vCPUs (AMD EPYC)."]}